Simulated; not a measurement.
{"formula": "MgPd9Ga2", "space_group": "P4/mmm", "property": "optical response and colour of a metal", "method": {"name": "r²SCAN", "program": "dft", "known_error": "In our tests on 21 metals, its reflectance near 633 nm missed the measured one by 4 percentage points in the median, but by 19 to 28 in copper, TiN and AuAl₂, and in an earlier test by 38 in VN."}, "notes": ["The spectrum is that of independent particles, without local fields or spin–orbit coupling. The free electrons' damping isn't calculated, but taken as 0.1 eV. The transitions between bands are smeared by 0.1 eV, and their lifetimes, which would smooth peaks and dips, are left out.", "A reflectance is a flat surface's at normal incidence, and the colour is that of its mirror reflection in daylight. They and ε are means over polarisations. The film is free-standing and has that mean ε, and the sunlight is AM1.5G. The sphere is far smaller than the wavelength, and a value for a range is a mean over photon energy.", "The lowest plasmon is taken as the first energy at which ε₁ rises through zero with an ε₂ under 2, or under 5 if that zero is sharp."], "structure": {"cell": {"a": 3.909, "c": 11.646}, "sites": [["Mg", "1a", 0, 0, 0], ["Pd", "1c", 0.5, 0.5, 0], ["Pd", "2e", 0, 0.5, 0.5], ["Pd", "2h", 0.5, 0.5, 0.3354], ["Pd", "4i", 0, 0.5, 0.1718], ["Ga", "2g", 0, 0, 0.335]], "relaxed_in": "r²SCAN", "starting_structure": "a calculated one from the Alexandria database"}, "values": {"unscreened_plasma_energy_of_free_electrons_eV": 4.51, "least_unscreened_plasma_energy_over_polarisations_eV": 4.17, "polarisation_of_plasmon_and_onset": "across c", "lowest_plasmon_eV": null, "interband_onset_eV": null, "reflectance_percent": {"450 nm": 62, "550 nm": 64, "633 nm": 60, "650 nm": 59}, "permittivity_at_633_nm": {"ε1": -2.4, "ε2": 27}, "interband_ε2": {"0.5 eV": 83, "0.75 eV": 56, "1 eV": 34, "1.25 eV": 25, "1.5 eV": 24, "2 eV": 27, "3 eV": 12, "5 eV": 5.5}, "plasmonic_quality_−ε1/ε2_at_633_nm": 0.09, "colour_CIELAB": {"L*": 84, "a*": -3, "b*": 1, "C*": 3}, "sunlight_absorbed_by_an_opaque_piece_percent": 35, "daylight_through_a_10_nm_film_percent": 17, "width_of_hyperbolic_range_eV": 0.0, "absorption_of_a_small_sphere_in_water_um2_per_um3": {"400 to 700 nm": 14, "700 to 1350 nm": 5.0}, "mean_interband_ε2_from_800_to_2500_nm": 41}, "ground_state": {"method": "r²SCAN", "program": "dft", "energy_above_hull_meV_per_atom": 47, "magnetic_order": "none"}, "notes_on_the_results": {"notes": ["The free electrons' plasma energy is 4.51 eV (4.7 across c and 4.2 along c). The plasmon is given for light polarised across c, where the crystal conducts best. That polarisation's ε₁ first rises through zero at 1.45 eV, but with an ε₂ of 24 that is too damped to count as a plasmon. That polarisation has no plasmon up to 24 eV.", "For light polarised across c, the ε₂ of the transitions between bands is already over 1 at 0.3 eV, the lowest energy that is looked at, so no onset is given.", "The absorption of a small sphere of it in water has no strong, clear peak between 0.5 and 5 eV, but rises to 92 μm² per μm³ by 5 eV. The sphere's plasmon needs ε₁ near −3.5 and a small ε₂.", "From 1.46 eV to 1.60 eV, ε₁ is negative for one polarisation and positive for another. But to count as hyperbolic it has to be larger in size than ε₂ in both, and no such range is 0.05 eV wide. Within that stretch it comes nearest at 1.52 eV, where ε is 1.8 + 27i across c and −4.1 + 22i along c."]}, "run_times": {"this_property": ["r²SCAN single point with independent-particle optics (12 atoms, 324 k-points, 162-point k-mesh for the optics, 201 bands, k·p interpolation between the k-points): 3.5 min on 4 vCPUs (Intel Xeon)."]}}